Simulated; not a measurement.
{"formula": "Hf2Ni2Be15", "space_group": "R-3m", "property": "relaxed structure and formation energy", "method": {"name": "r²SCAN", "program": "dft", "known_error": "On alloys and other crystals with few anions or none in our tests, it missed measured formation enthalpies by 0.05 eV per atom and volumes by 1.5% on average. Its competing phases and elements may have used any of our builds. Put on one zero, their energies agreed within 0.13 meV per atom in nine of ten, but about one magnetic run in fifty ended in another state."}, "notes": ["A learned potential took the relaxation's first steps, and DFT finished it. No distortion of lower symmetry was looked for, except any that an order of spins or orbitals brings, so the crystal may be unstable against one.", "The values with spin–orbit coupling rest on a further run, with no atom moved. All the others leave it out.", "The hull is built from a list of measured and predicted phases of these elements, in the same method. Most of those were relaxed by a learned potential and then loosely by DFT, which in a few left the potential's cell as it was.", "In our tests the cohesive energies of 22 transition metals missed by 0.4 eV per atom on average, and a compound carries its elements' errors in proportion.", "The states at the Fermi level are averaged over about 0.1 eV.", "A label such as Be1 counts that element's sites, in the structure's order.", "The formation energy is relative to hcp Hf, ferromagnetic fcc Ni and hcp Be.", "Our list of phases has no other structure of this formula, so none was compared."], "structure": {"cell": {"a": 7.535, "c": 11.005}, "sites": [["Hf", "6c", 0, 0, 0.3431], ["Ni", "6c", 0, 0, 0.1058], ["Be", "9d", 0.5, 0, 0.5], ["Be", "18f", 0.2815, 0, 0], ["Be", "18h", 0.1662, 0.8338, 0.1758]], "relaxed_in": "r²SCAN", "before_relaxation": {"source": "a calculated one from the Open Quantum Materials Database", "space_group": "R-3m", "cell": {"a": 7.541, "c": 11.026}, "sites": [["Hf", "6c", 0, 0, 0.3434], ["Ni", "6c", 0, 0, 0.1061], ["Be", "9d", 0.5, 0, 0.5], ["Be", "18f", 0.2828, 0, 0], ["Be", "18h", 0.1667, 0.8333, 0.1755]]}}, "values": {"formation_energy_eV_per_atom": -0.298, "energy_above_hull_meV_per_atom": 15, "cohesive_energy_eV_per_atom": 4.46, "band_gap_eV": 0.0, "states_at_fermi_level_per_eV_per_atom": 0.28, "unenhanced_sommerfeld_coefficient_mJ_per_K2_per_mol_of_atoms": 0.66, "density_g_per_cm3": 5.61, "volume_Å3_per_atom": 9.49, "magnetic_order": "none", "formation_energy_with_spin_orbit_eV_per_atom": -0.298, "band_gap_with_spin_orbit_eV": 0.0, "states_at_fermi_level_with_spin_orbit_per_eV_per_atom": 0.28, "dimensions_of_bonding": 3, "is_polar": false, "nearest_neighbours_Å": {"Be–Be": 2.12, "Ni–Be": 2.28, "Hf–Ni": 2.61}, "neighbours": {"Hf": "1 Ni at 2.61 Å, 18 Be at 2.72 to 2.92 Å and 1 Hf at 3.45 Å", "Ni": "12 Be (3 at 2.28, 3 at 2.30 and 6 at 2.42 Å), 1 Ni at 2.33 Å and 1 Hf at 2.61 Å", "Be1": "8 Be (4 at 2.15 and 4 at 2.17 Å), 2 Ni at 2.28 Å and 2 Hf at 2.92 Å [icosahedron]", "Be2": "8 Be at 2.12 to 2.39 Å, 2 Ni at 2.42 Å and 2 Hf at 2.73 Å [distorted icosahedron]", "Be3": "8 Be at 2.17 to 2.39 Å, 1 Ni at 2.30 Å and 3 Hf (1 at 2.72 and 2 at 2.85 Å) [distorted icosahedron]"}, "lowest_mixture_of_other_formulas": [{"formula": "Hf2NiBe16", "space_group": "R3m", "share_of_atoms": 0.846, "formation_energy_eV_per_atom": -0.287, "structure_is_from": "Alexandria"}, {"formula": "HfNi2Be3", "space_group": "P6/mmm", "share_of_atoms": 0.097, "formation_energy_eV_per_atom": -0.453, "structure_is_from": "Alexandria"}, {"formula": "NiBe", "space_group": "Pm-3m", "share_of_atoms": 0.057, "formation_energy_eV_per_atom": -0.462, "structure_is_from": "the Materials Project"}], "energy_above_that_mixture_meV_per_atom": 15}, "notes_on_the_results": {"notes": ["The relaxed crystal is itself among the listed phases, one from OQMD.", "No lower state came from starting with parallel or opposed spins.", "Its electrons could fill whole bands, but these overlap the next by at least 0.70 eV."]}, "run_times": {"relaxation_and_ground_state": ["The learned potential PET-OMat, first guess at the structure, which DFT may not use (19 atoms): 13 s on 4 vCPUs (AMD EPYC).", "r²SCAN single point, 2 runs (19 atoms): 9 s (6×6×6 k-mesh, light settings) and 10 s (54 k-points, spin-polarised) on 4 vCPUs (Intel Xeon).", "r²SCAN single point, 7 runs: from 6 s (19 atoms, 6×6×6 k-mesh, spin-polarised, light settings) to 37 s (38 atoms, 108 k-points, spin-polarised, light settings) on 16 vCPUs (Intel Xeon), summing to 93 s.", "r²SCAN relaxation (19 atoms, 200 k-points, 6 steps): 11 s on 16 vCPUs (Intel Xeon).", "r²SCAN single point with band energies (19 atoms, 7×7×7 k-mesh, bands at 155 k-points): 9 s on 16 vCPUs (Intel Xeon).", "r²SCAN single point with density of states (19 atoms, 108 k-points, 864-point k-mesh for the density of states): 9 s on 16 vCPUs (Intel Xeon).", "r²SCAN+SOC single point with density of states (19 atoms, 108 k-points, 864-point k-mesh for the density of states): 30 s on 16 vCPUs (Intel Xeon).", "Together these used 43 vCPU-minutes."]}}